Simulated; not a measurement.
{"formula": "Ru3GaAl2", "space_group": "Cmmm", "property": "orbital make-up of the electronic states", "method": {"name": "r²SCAN, with Löwdin's projections of the states", "program": "our DFT code", "known_error": "In our tests on 61 crystals, our DFT code and VASP agreed within 0.05 eV on a centre and 1 point on a share nine times in ten, but another choice of orbitals often changes a share by 10 to 60% of itself, and typically moves a centre by 0.1 eV, or by 0.3 for an early metal's d and 0.7 for a metal's p."}, "notes": ["Our DFT code projects the states on free atoms' orbitals, made orthogonal by Löwdin's method, and our own script averages over energy, so counts and shares are approximate.", "A shell's centre is the mean energy of the middle 80% of its filled states, over all its element's atoms, and its marks are the means around their 10% and 90% points. Its count includes its share of the bonds, so a formally empty shell has one too.", "Energies are from the Fermi level, and states are counted down to −12 eV, or −17 for Ga 4s, Ga 4p and Al 3p. A shell may have gaps between its marks, so its centre is a mean and needn't be a level. Weight in a distant band can pull a mark far out, and the centre too.", "Densities of states are of both spins, and are converged to about 5%, except beside narrow peaks and in dips. Those at the Fermi level are averaged over about 0.1 eV, so beside a steep edge they take in its tail.", "The rest of the states lies in shells that aren't named, such as most elements' outer s, or in no orbital, as between the atoms. Most metals' empty p shells aren't projected on, so their neighbours' counts and shares take in part of that weight."], "values": {"filled_shells": {"Ru 4d": {"electrons_per_atom": 7.6, "centre_eV": -2.12, "lower_mark_eV": -4.9, "upper_mark_eV": -0.5}, "Ga 4s": {"electrons_per_atom": 0.9, "centre_eV": -7.48, "lower_mark_eV": -9.4, "upper_mark_eV": -4.8}, "Ga 4p": {"electrons_per_atom": 2.1, "centre_eV": -3.84, "lower_mark_eV": -7.4, "upper_mark_eV": -1.0}, "Al 3p": {"electrons_per_atom": 1.9, "centre_eV": -3.78, "lower_mark_eV": -7.4, "upper_mark_eV": -1.0}}, "states_at_the_fermi_level_per_eV_per_atom": 0.81, "mean_states_per_eV_per_atom_in_ranges_from_the_fermi_level": {"−1.5 to 0 eV": 1.16, "−0.3 to 0 eV": 0.87, "0 to 0.3 eV": 0.69, "0 to 1.5 eV": 0.28}, "shares_at_the_fermi_level_percent": {"Ru 4d": 87, "Al 3p": 6, "Ga 4p": 3, "the rest": 4}, "states_at_the_fermi_level_per_eV_per_atom_of_its_element": {"Ru 4d": 1.41, "Ga 4s": 0.008, "Ga 4p": 0.14, "Al 3p": 0.15}}, "structure": {"cell": {"a": 4.221, "b": 12.676, "c": 2.989}, "sites": [["Ru", "2a", 0, 0, 0], ["Ru", "4i", 0, 0.3343, 0], ["Ga", "2c", 0.5, 0, 0.5], ["Al", "4j", 0, 0.1686, 0.5]], "relaxed_in": "r²SCAN", "starting_structure": "a calculated one from the Alexandria database"}, "ground_state": {"method": "r²SCAN", "program": "our DFT code", "energy_above_hull_meV_per_atom": 0, "magnetic_order": "none"}, "notes_on_the_results": {"notes": ["Within 1.5 eV of the Fermi level the density of states, per eV and atom and averaged over about 0.1 eV, is highest (1.53) at −0.85 eV. It stays above half of that from −2.12 to +0.13 eV, which reaches beyond those 1.5 eV. Within 1.5 eV of the Fermi level it is lowest (0.11) at the upper end of that range."]}, "run_times": {"this_property": ["Our DFT code, r²SCAN single point with density of states (6 atoms, 972 k-points, 5,632-point k-mesh for the density of states): 17 s on 16 vCPUs (AMD EPYC)."]}}